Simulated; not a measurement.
{"formula": "HfZrPdCu", "space_group": "Amm2", "property": "magnetic ground state among collinear orders", "method": {"name": "r²SCAN", "program": "dft", "known_error": "On metals with no moment on V to Ni or in an f shell in our tests, it told rightly whether a magnet has a net moment or is an antiferromagnet in 4 of 7, gave moments to 7 of 18 that have no magnetic order, and made weak magnets' moments several times too large. Its competing phases and elements may have used any of our builds. Put on one zero, their energies agreed within 0.13 meV per atom in nine of ten, but about one magnetic run in fifty ended in another state."}, "notes": ["The moments are spins alone, and a site's is that within a sphere whose radius is about 0.4 of its atom's shortest bond.", "The values with spin–orbit coupling rest on a further run, with no atom moved and the spins started along c. All the others leave it out."], "caution": "Some of these results are doubtful; see the notes after them.", "values": {"magnetic_order": "antiferromagnetic", "kind_of_order_is_decided_in_this_method": false, "net_moment_μB_per_formula_unit": 0.0, "site_moments_μB": {"Hf": [0.05, -0.05], "Zr": [0.17, -0.17], "Cu": [0.04, -0.04]}, "with_spin_orbit": {"sizes_of_spin_moments_μB": {"Zr": 0.18}}, "without_it_on_the_same_k_points": {"sizes_of_spin_moments_μB": {"Zr": 0.18}}, "list_of_orders": [{"order": "spins opposed in 1/4 of the Zr–Zr pairs at 5.39 Å", "energy_meV_per_magnetic_atom": -0.6}, {"order": "the ground state's order (spins opposed in half of the Zr–Zr pairs at 5.39 Å)", "energy_meV_per_magnetic_atom": -0.2}, {"order": "parallel spins", "energy_meV_per_magnetic_atom": 0}, {"order": "no moments", "energy_meV_per_magnetic_atom": 11.0}]}, "structure": {"cell": {"a": 4.252, "b": 3.309, "c": 10.257}, "sites": [["Hf", "2a", 0, 0, 0], ["Zr", "2b", 0.5, 0, 0.2902], ["Pd", "2b", 0.5, 0, 0.5652], ["Cu", "2a", 0, 0, 0.7271]], "relaxed_in": "r²SCAN", "starting_structure": "a calculated one from the Alexandria database"}, "ground_state": {"method": "r²SCAN", "program": "dft", "energy_above_hull_meV_per_atom": 45}, "notes_on_the_results": {"notes": ["By their coarse meshes of k-points, the list's energies can be several meV off.", "The magnetic order is undecided, since the lowest states are too close to rank with confidence. One of them has a net moment of 0.5 μB per formula unit, and the values are for another. Spins are parallel out to 4.25 Å, and opposed in half of the Zr–Zr pairs at 5.39 Å and in none at 6.62 Å. The spins form alternating (001) layers, 5.1 Å apart. DFT often gives a metal weak moments that the real one lacks, so this one's may not be real.", "This is the lowest state found from eight collinear starts. The list's distances and energies, per Zr, are from rougher runs with fewer k-points, on the structure relaxed from parallel spins. With the two compared states relaxed and with the full k-points, this state lies 0.4 meV per Zr below parallel spins. The order that is lowest in the list ends 0.3 meV per Zr above this one."]}}